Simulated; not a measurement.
{"step": "Pt(acac)* → Pt* + acac*", "abbreviations": {"acac": "acetylacetonate, C5H7O2"}, "face": "PtSi(011)", "about": "Part of a network of reactions for the thermal atomic layer deposition of PtSi on itself. The slab was cut from the crystal at rev-vdW-DF2's lattice (a = 5.657, b = 3.626, c = 5.967 Å), and is 8.2 Å thick, with its lowest 50% of atoms held and Si outermost. In rev-vdW-DF2 it had the lowest surface energy of 37 endings of 9 low-index faces that aren't polar, each in its smallest cell, at chemical potentials midway between those of the film's equilibria with its two neighbouring solids. In rev-vdW-DF2's tests of this slab with Cl, CO and an adatom, a finer k-mesh than the energies' moved an energy of adsorption by up to 0.02 eV (1.4%), and more held layers by 0.11 eV (9.7%), where the percentages are of those energies' mean size.", "method": "Plane-wave PAW DFT in our DFT code. rev-vdW-DF2 made the structures and vibrations, from starts that learned potentials proposed, and r²SCAN+rVV10, optB88-vdW and RPBE are single points on those structures. optB88-vdW is close kin to rev-vdW-DF2, so their agreement shows little, and RPBE has no dispersion, so it binds large fragments too weakly. A star marks what is adsorbed. Each fragment is alone in its cell on a clean face, where a film that grows is crowded and rough. Energies are electronic, with no zero-point energy unless they say so. The slab is Pt48Si48, with its lowest 48 atoms held, in a cell of 1.58 nm² by 25 Å, with a dipole correction. Its k-mesh is 2×2 shifted for structures and 2×2 shifted for energies, which are extrapolated from a Gaussian smearing of 0.2 eV. Each energy had a search for lower electronic states. rev-vdW-DF2's also tested for a magnet, and the other methods have spin only where it found one. Wavenumbers are with the slab held still, so by the reduced mass the stretch of a bond to one of its atoms is too low, by up to about half where that atom is much the lighter. Reactants and products are each at their lowest found, and apart, from runs that aren't among those timed here. Atoms count as bonded within 1.22 times the sum of their covalent radii plus 0.1 Å, and hollows of different stacking aren't told apart.", "search": "The learned potential PET-MAD began 32 scans, and refined the lowest, which it also tried at 24 other places. Another learned potential climbed from 32 copies of the lowest tops. A second search began from a low pose of Pt(acac)* that DFT had relaxed. DFT tried 5 of the lowest paths, and a lower one may exist. Moves between sites and conformers are taken to be faster than the step. One calculator jumped between all these structures, which is the likely cause of any warning on its trajectory's energy.", "known_errors": ["Against 15 barriers of small molecules on Ru, Rh, Ir and NiAl, derived from measurements (three are those of functionals that match molecular beams, one of them RPBE), the mean absolute error was 0.41 eV (46% of the mean size) in rev-vdW-DF2, 0.50 (55%) in r²SCAN+rVV10, 0.35 (39%) in optB88-vdW and 0.16 (18%) in RPBE. On average rev-vdW-DF2 put the 7 from the gas 0.56 eV (77%) too low, the 5 splittings on the surface 0.29 eV (31%) too low and the 3 recombinations 0.28 eV (22%) too high. In rev-vdW-DF2, 29 differences between them of over 0.2 eV (0.87 on average) were 58% off, and 86% had the right sign. So rev-vdW-DF2 missed our pass mark (0.2 eV and 25%, with differences under 50% off and 85% right in sign). RPBE met it. Trends between faces are barely tested. No measured case had a halogen, a precursor or a large ligand, or was on Mo or a silicide.", "In all 26 whole reactions that were checked against tabulated enthalpies (of metal halides, carbonyls and RuO₄), all four methods put the way from the gaseous precursor to the film too far uphill, by a mean 1.6 to 1.9 eV a molecule (47% to 57% of the mean size). Their spread doesn't show this error, and how it's shared among the steps is unknown.", "A random 162 steps were searched again on PET-MAD alone, about three times as hard and from another seed. In rev-vdW-DF2 its top was over 0.1 eV lower (about 14% of a typical barrier) in 24, and that much higher in 11. Only 10 of the lower ones were converged saddles that lead to the products, and those were at most 0.5 eV lower.", "As a test of the program alone, VASP made r²SCAN+rVV10 single points on the same structures for 1099 steps of smaller fragments without spin. Its barriers differed from our DFT code's by a mean 0.004 eV (0.6% of their mean size), and by at most 0.03."], "outcome": "The top is a saddle that was converged on DFT's forces, with a negative curvature along its mode. DFT relaxations from its two sides gave the structures before and after it. Those could stop at 0.05 eV/Å, so either may be a shelf and no true minimum.", "top_above_the_reactants_eV": {"rev-vdW-DF2": 0.53, "r²SCAN+rVV10": 0.6, "optB88-vdW": 0.48, "RPBE": 0.52, "range": "0.12 eV, 23% of their mean size (0.12 eV without RPBE)"}, "reaction_energy_eV": {"rev-vdW-DF2": 0.43, "r²SCAN+rVV10": 0.45, "optB88-vdW": 0.39, "RPBE": 0.25, "range": "0.20 eV, 53% of their mean size (0.06 eV without RPBE)", "signs": "agree"}, "rates": {"about": "By transition-state theory, at kT/h over the highest in free energy of the top and the two sides, with no tunnelling, diffusion or count of equivalent paths. Where two fragments meet, a constant is per site, and is to be multiplied by both coverages. The adsorbate's atoms vibrate harmonically on a rigid slab, with imaginary modes and those under 50 cm⁻¹ raised to that, which understates the entropy of what is loosely bound.", "°C": [200, 300, 400], "forward": {"rev-vdW-DF2_zero_point_change_to_the_top_eV": -0.01, "rev-vdW-DF2_prefactor_over_the_top_at_300_°C_per_s": "1.4e+13", "log10_rate_constant_per_s": {"rev-vdW-DF2": [7.5, 8.5, 9.2], "r²SCAN+rVV10": [6.8, 7.9, 8.7], "optB88-vdW": [8.0, 8.9, 9.6], "RPBE": [7.6, 8.6, 9.3], "range": [1.2, 1.0, 0.9], "range_without_RPBE": [1.2, 1.0, 0.9]}}, "backward": {"rev-vdW-DF2_zero_point_change_to_the_top_eV": 0.01, "rev-vdW-DF2_prefactor_over_the_top_at_300_°C_per_s": "7.5e+11", "log10_rate_constant_per_s": {"rev-vdW-DF2": [10.7, 10.9, 11.0], "r²SCAN+rVV10": [10.2, 10.5, 10.7], "optB88-vdW": [10.7, 10.9, 11.1], "RPBE": [8.8, 9.3, 9.7], "range": [1.9, 1.6, 1.4], "range_without_RPBE": [0.5, 0.4, 0.4]}}}, "in_rev-vdW-DF2": {"apart": {"Pt(acac)*": "Pt to 2 Pt and 1 Si; O to 1 Si (×2)", "Pt*": "Pt to 4 Pt and 2 Si", "acac*": "O to 1 Si (×2)"}, "along_the_path": {"before": {"eV_against_the_top_on_the_structures_mesh": -0.52, "parting_Pt1–C8_Å": 2.26, "bonded": "Pt to 2 Pt and 1 Si; O to 1 Si (×2)"}, "top": {"eV_against_the_top_on_the_structures_mesh": 0.0, "parting_Pt1–C8_Å": 2.99, "bonded": "Pt to 3 Pt and 2 Si; O to 1 Si (×2)"}, "after": {"eV_against_the_top_on_the_structures_mesh": -0.02, "parting_Pt1–C8_Å": 3.4, "bonded": "Pt to 4 Pt and 2 Si; O to 1 Si (×2)"}}, "at_the_top": {"bonds_to_the_slab_Å": {"Pt1–Si(s)": [2.25, 2.46], "Pt1–Pt(s)": [2.76, 2.78, 3.08], "O7–Si(s)": [1.75], "O15–Si(s)": [1.73]}, "own_bonds_Å": {"C2–C6": 1.5, "C6–O7": 1.33, "C6–C8": 1.41, "C8–C10": 1.39, "C10–C11": 1.49, "C10–O15": 1.34}, "bader_charge_e": -1.87, "bader_charges_e": {"Pt1": -0.79, "C2": 0.03, "C6": 0.64, "O7": -1.32, "C8": -0.03, "C10": 0.62, "C11": 0.03, "O15": -1.33}, "work_function_eV": {"clean": 5.07, "with_it": 4.16}, "d_band_centre_of_the_bonded_atoms_when_clean_eV": -3.44, "largest_move_of_a_slab_atom_Å": 0.46, "wavenumbers_cm-1": "32i 51 72 102 107 110 125 136 154 176 202 251 272 324 391 446 493 508 589 625 800 851 909 979 995 997 1001 1165 1263 1324 1336 1357 1365 1406 1423 1427 1442 1497 2923 2924 3014 3015 3023 3063 3073", "structure_Å": "Pt1 0.00 0.00 0.58; C2 -0.24 2.09 3.51; H3 0.02 1.07 3.78; H4 0.08 2.77 4.33; H5 -1.33 2.18 3.42; C6 0.40 2.53 2.23; O7 -0.27 3.50 1.62; C8 1.69 2.17 1.77; H9 1.97 2.66 0.83; C10 2.70 1.40 2.33; C11 2.71 0.73 3.66; H12 3.75 0.58 3.99; H13 2.25 -0.27 3.57; H14 2.16 1.29 4.42; O15 3.84 1.21 1.65; Si(s) -0.07 -0.50 -1.83; Pt(s) 0.17 1.91 -1.41; Pt(s) 2.31 -0.28 -0.93; Pt(s) -2.06 -1.70 -0.96; Si(s) -2.12 0.70 0.28; Si(s) -0.52 3.84 -0.08; Si(s) 4.17 1.02 -0.04"}}, "run_times": ["a search for a fragment's poses with the learned potential PET-MAD (111 atoms): 2,275 s on 16 vCPUs (Intel Xeon).", "a search for a step's saddles with the learned potential PET-MAD, 2 runs (111 atoms): 1,599 to 1,876 s each on 16 vCPUs (AMD EPYC, Intel Xeon).", "rev-vdW-DF2 search for a saddle and its ends in our DFT code, with the learned potential PET-MAD choosing the steps, 2 runs (111 atoms): 1,250 to 2,401 s each on 16 vCPUs (AMD EPYC, Intel Xeon).", "rev-vdW-DF2 relaxation of a slab in our DFT code (96 atoms): 43 s on 16 vCPUs (AMD EPYC).", "rev-vdW-DF2 single point on a slab in our DFT code, with a search for lower electronic states, 3 runs (96 to 111 atoms): 25 to 447 s each on 16 vCPUs (AMD EPYC, Intel Xeon).", "r²SCAN+rVV10 single point on a slab in our DFT code, with a search for lower electronic states, 2 runs (96 to 111 atoms): 137 to 190 s each on 16 vCPUs (AMD EPYC).", "optB88-vdW single point on a slab in our DFT code, with a search for lower electronic states, 2 runs (96 to 111 atoms): 42 to 64 s each on 16 vCPUs (AMD EPYC, Intel Xeon).", "RPBE single point on a slab in our DFT code, with a search for lower electronic states, 2 runs (96 to 111 atoms): 25 to 46 s each on 16 vCPUs (AMD EPYC).", "searches for saddles and their ends with a learned potential, and not DFT (111 atoms): 14 s on one shared H100.", "rev-vdW-DF2 force constants of an adsorbate by finite differences in our DFT code, 3 runs (111 atoms): 899 to 2,127 s each on 16 vCPUs (AMD EPYC, Intel Xeon)."]}